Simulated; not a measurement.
{"formula": "ScTiFe4", "space_group": "F-43m", "property": "orbital make-up of the electronic states", "method": {"name": "r²SCAN, with Löwdin's projections of the states", "program": "our DFT code", "known_error": "In our tests on 61 crystals, our DFT code and VASP agreed within 0.05 eV on a centre and 1 point on a share nine times in ten, but another choice of orbitals often changes a share by 10 to 60% of itself, and typically moves a centre by 0.1 eV, or by 0.3 for an early metal's d and 0.7 for a metal's p."}, "notes": ["Our DFT code projects the states on free atoms' orbitals, made orthogonal by Löwdin's method, and our own script averages over energy, so counts and shares are approximate.", "A shell's centre is the mean energy of the middle 80% of its filled states, over all its element's atoms, and its marks are the means around their 10% and 90% points. Its count includes its share of the bonds, so a formally empty shell has one too.", "Energies are from the Fermi level, and states are counted down to −12 eV, or −17 for Sc 3d and Ti 3d. A shell may have gaps between its marks, so its centre is a mean and needn't be a level. Weight in a distant band can pull a mark far out, and the centre too.", "Densities of states are of both spins, and are converged to about 5%, except beside narrow peaks and in dips. Those at the Fermi level are averaged over about 0.1 eV, so beside a steep edge they take in its tail.", "The rest of the states lies in shells that aren't named, such as most elements' outer s, or in no orbital, as between the atoms. Most metals' empty p shells aren't projected on, so their neighbours' counts and shares take in part of that weight.", "The d shell of Sc is wide enough to take in part of the neighbours' states, so its weight in the filled states and at the Fermi level can be too high.", "The remaining notes are on the crystal's structure and ground state.", "r²SCAN can give a metal moments that are too large, or that the real one lacks, and can choose the wrong order."], "structure": {"cell": {"a": 6.947}, "sites": [["Sc", "4a", 0, 0, 0], ["Ti", "4c", 0.25, 0.25, 0.25], ["Fe", "16e", 0.6251, 0.6251, 0.6251]], "relaxed_in": "r²SCAN", "starting_structure": "a calculated one from the Alexandria database"}, "values": {"filled_shells": {"Sc 3d": {"electrons_per_atom": 2.0, "centre_eV": -1.98, "lower_mark_eV": -4.2, "upper_mark_eV": -0.7}, "Ti 3d": {"electrons_per_atom": 2.9, "centre_eV": -1.81, "lower_mark_eV": -3.7, "upper_mark_eV": -0.8}, "Fe 3d": {"electrons_per_atom": 6.8, "centre_eV": -2.5, "lower_mark_eV": -4.2, "upper_mark_eV": -0.9}}, "states_at_the_fermi_level_per_eV_per_atom": 0.41, "mean_states_per_eV_per_atom_in_ranges_from_the_fermi_level": {"−1.5 to 0 eV": 1.18, "−0.3 to 0 eV": 0.27, "0 to 0.3 eV": 0.48, "0 to 1.5 eV": 0.9}, "shares_at_the_fermi_level_percent": {"Fe 3d": 56, "Ti 3d": 13, "Sc 3d": 10, "the rest": 21}, "states_at_the_fermi_level_per_eV_per_atom_of_its_element": {"Sc 3d": 0.25, "Ti 3d": 0.31, "Fe 3d": 0.34}}, "ground_state": {"method": "r²SCAN", "program": "our DFT code", "energy_above_hull_meV_per_atom": 0, "magnetic_order": "ferrimagnetic"}, "notes_on_the_results": {"notes": ["Within 1.5 eV of the Fermi level the density of states, per eV and atom and averaged over about 0.1 eV, is highest (2.39) at −1.10 eV. It stays above half of that from −1.83 to −0.68 eV, which reaches beyond those 1.5 eV. Within 1.5 eV of the Fermi level it is lowest (0.21) at −0.25 eV."]}, "run_times": {"this_property": ["Our DFT code, r²SCAN single point with density of states (6 atoms, 9×9×9 k-mesh, 16×16×16 k-mesh for the density of states, spin-polarised): 63 s on 4 vCPUs (AMD EPYC)."]}}